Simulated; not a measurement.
{"formula": "C20H36Sn2", "space_group": "P-1", "property": "relaxed structure and formation energy", "method": {"name": "r²SCAN+rVV10", "program": "dft", "known_error": "On molecular and organic crystals with hydrogen in our tests, none with a Hubbard U, it put 14 formation energies 0.1 eV per atom below their measured enthalpies, and made volumes 5% too small, on average. Its competing phases and elements may have used any of our builds. Put on one zero, their energies agreed within 0.13 meV per atom in nine of ten, but about one magnetic run in fifty ended in another state."}, "notes": ["DFT took every step of the relaxation. No distortion of lower symmetry was looked for, except any that an order of spins or orbitals brings, so the crystal may be unstable against one.", "The values with spin–orbit coupling rest on a further run, with no atom moved. All the others leave it out.", "The hull is built from a list of measured and predicted phases of these elements, in the same method. Most of those were relaxed by a learned potential and then loosely by DFT, which in a few left the potential's cell as it was.", "The formation energy leaves out zero-point energy, which matters with so much hydrogen.", "The cohesive energy is relative to free atoms, and not to free molecules.", "An organic compound can lie far above the hull and still keep, since its bonds change only over high barriers.", "The groups are judged by their atoms' distances, and leave out bonds to metals.", "A label such as C1 counts that element's sites, in the structure's order.", "Our list of phases has no other structure of this formula, so none was compared.", "In a crystal of molecules, the gap in r²SCAN+rVV10 was typically 35 to 45% narrower than by G₀W₀ in our tests."], "values": {"formation_energy_eV_per_atom": -0.074, "energy_above_hull_meV_per_atom": 126, "cohesive_energy_eV_per_atom": 4.3, "band_gap_eV": 2.51, "gap_is_direct": false, "least_direct_gap_eV": 2.72, "density_g_per_cm3": 1.7, "volume_Å3_per_atom": 8.67, "magnetic_order": "none", "formation_energy_with_spin_orbit_eV_per_atom": -0.074, "band_gap_with_spin_orbit_eV": 2.51, "least_direct_gap_with_spin_orbit_eV": 2.72, "covalent_groups_of_non_metals_per_formula_unit": {"CH3": 6, "C14H18": 1}, "dimensions_of_bonding": 0, "is_polar": false, "nearest_neighbours_Å": {"C–H": 1.09, "C–C": 1.38, "Sn–C": 2.14}, "neighbours": {"Sn": "4 C at 2.14 to 2.23 Å [SnC₄ tetrahedron; 2 more C at 2.87 to 2.91 Å]", "C1, C5 and C7": "3 H at 1.09 Å and 1 Sn at 2.14 to 2.16 Å", "C2, C6 and C8": "3 C at 1.38 to 1.50 Å", "C3": "3 C (1 at 1.48, 1 at 1.49 and 1 at 1.52 Å) and 1 Sn at 2.23 Å", "C4, C9 and C10": "3 H at 1.09 to 1.10 Å and 1 C at 1.49 to 1.52 Å", "H1, H2, H3, H4, H5, H6, H7, H8, H9, H10, H11, H12, H13, H14, H15, H16, H17 and H18": "1 C at 1.09 to 1.10 Å"}, "lowest_mixture_of_other_formulas": [{"formula": "CH4", "space_group": "I-43m", "share_of_atoms": 0.776, "formation_energy_eV_per_atom": -0.258, "structure_is_from": "the Materials Project"}, {"formula": "C", "share_of_atoms": 0.19}, {"formula": "Sn", "share_of_atoms": 0.035}], "energy_above_that_mixture_meV_per_atom": 126}, "structure": {"cell": {"a": 7.002, "b": 8.232, "c": 9.615, "alpha": 78.29, "beta": 77.74, "gamma": 69.81}, "sites": [["Sn", "2i", 0.0302, 0.2458, 0.2989], ["C", "2i", 0.0221, 0.0666, 0.1684], ["C", "2i", 0.034, 0.4651, 0.9359], ["C", "2i", 0.1305, 0.4602, 0.1543], ["C", "2i", 0.176, 0.5704, 0.244], ["C", "2i", 0.2469, 0.1226, 0.449], ["C", "2i", 0.2433, 0.3508, 0.9328], ["C", "2i", 0.2667, 0.6461, 0.5767], ["C", "2i", 0.3053, 0.3517, 0.0595], ["C", "2i", 0.3672, 0.2437, 0.8166], ["C", "2i", 0.4852, 0.736, 0.8995], ["H", "2i", 0.0191, 0.1321, 0.0579], ["H", "2i", 0.0418, 0.6293, 0.3206], ["H", "2i", 0.1138, 0.9756, 0.7951], ["H", "2i", 0.1596, 0.9526, 0.1722], ["H", "2i", 0.1692, 0.0669, 0.5483], ["H", "2i", 0.2247, 0.6764, 0.1746], ["H", "2i", 0.3052, 0.2181, 0.475], ["H", "2i", 0.2822, 0.5197, 0.5493], ["H", "2i", 0.3002, 0.493, 0.3052], ["H", "2i", 0.2695, 0.2001, 0.7675], ["H", "2i", 0.2844, 0.7352, 0.4776], ["H", "2i", 0.3875, 0.6296, 0.6384], ["H", "2i", 0.3773, 0.0185, 0.4053], ["H", "2i", 0.4473, 0.3165, 0.7299], ["H", "2i", 0.3918, 0.8372, 0.9659], ["H", "2i", 0.4004, 0.6423, 0.9121], ["H", "2i", 0.4839, 0.1269, 0.8584], ["H", "2i", 0.5096, 0.2019, 0.2127]], "relaxed_in": "r²SCAN+rVV10", "before_relaxation": {"source": "a measured one from the Crystallography Open Database", "space_group": "P-1", "cell": {"a": 7.151, "b": 8.507, "c": 9.767, "alpha": 78.68, "beta": 77.29, "gamma": 70.13}, "sites": [["Sn", "2i", 0.0289, 0.2511, 0.2957], ["C", "2i", 0.0307, 0.0725, 0.1689], ["C", "2i", 0.0335, 0.4687, 0.9355], ["C", "2i", 0.1255, 0.4574, 0.1538], ["C", "2i", 0.1697, 0.5678, 0.2401], ["C", "2i", 0.2348, 0.138, 0.4459], ["C", "2i", 0.2401, 0.3578, 0.9311], ["C", "2i", 0.2663, 0.653, 0.5842], ["C", "2i", 0.2984, 0.3561, 0.0557], ["C", "2i", 0.3584, 0.2547, 0.8143], ["C", "2i", 0.4965, 0.7336, 0.9038], ["H", "2i", 0.0145, 0.1273, 0.0757], ["H", "2i", 0.053, 0.6113, 0.3084], ["H", "2i", 0.0783, 0.9718, 0.7919], ["H", "2i", 0.1543, 0.9826, 0.166], ["H", "2i", 0.1965, 0.0483, 0.5068], ["H", "2i", 0.2062, 0.6595, 0.1794], ["H", "2i", 0.2303, 0.2205, 0.5005], ["H", "2i", 0.2649, 0.5738, 0.5284], ["H", "2i", 0.2795, 0.502, 0.2882], ["H", "2i", 0.2915, 0.1774, 0.8054], ["H", "2i", 0.3039, 0.7434, 0.5241], ["H", "2i", 0.3606, 0.5993, 0.6471], ["H", "2i", 0.3678, 0.0954, 0.3964], ["H", "2i", 0.3681, 0.3264, 0.7268], ["H", "2i", 0.417, 0.8125, 0.968], ["H", "2i", 0.4281, 0.6526, 0.9068], ["H", "2i", 0.4901, 0.1924, 0.8328], ["H", "2i", 0.4925, 0.2059, 0.1903]]}}, "measured": ["Measured at 150 K: a = 7.151 Å, b = 8.507 Å, c = 9.767 Å, α = 78.68°, β = 77.29° and γ = 70.13° (Cooper et al., Organometallics, 2013; COD 4080584). The relaxed volume is 6.9% smaller. In the measured cell, the relaxed fractional coordinates put every atom but H within 0.14 Å of its measured place, and every H within 0.63 Å. A measured place of H is often rough, above all where it was found with X-rays, which hardly see H and put it too near the atom that it is bonded to."], "notes_on_the_results": {"notes": ["Its volume ends 7% smaller than in the measured structure from which it began. The calculation leaves out thermal and zero-point expansion.", "The strongest bonds, judged by their lengths, form separate Sn₂C₂₀H₃₆ groups, and the shortest contact between those is H–H at 2.16 Å. Between atoms other than H it is C–C at 3.50 Å.", "The formation energy is relative to grey Sn, graphite and H₂ molecules.", "No moments survive from a start with parallel spins.", "The band gap is indirect, from the zone-boundary point k = (0.5, 0.5, 0.5) to Γ. The least direct gap lies at Γ. Here k is in the reciprocal axes of the conventional cell."]}, "run_times": {"relaxation_and_ground_state": ["The learned potential PET-MAD, first guess at the structure, which DFT may not use (58 atoms): 78 s on 4 vCPUs (AMD EPYC).", "r²SCAN+rVV10 single point, 3 runs (58 atoms): from 8 s (12 k-points) to 9 s (18 k-points, spin-polarised) on 16 vCPUs (AMD EPYC), summing to 26 s.", "r²SCAN+rVV10 relaxation, 7 runs (58 atoms): from 9 s (18 k-points, 2 steps) to 30 s (18 k-points, 14 steps) on 16 vCPUs (AMD EPYC), summing to 2.1 min.", "r²SCAN+rVV10 single point with band energies, 2 runs (58 atoms, 18 k-points): 10 s (bands at 29 k-points) and 24 s (bands at 93 k-points) on 16 vCPUs (AMD EPYC).", "r²SCAN+rVV10+SOC single point with band energies (58 atoms, 12 k-points, bands at 12 k-points): 17 s on 16 vCPUs (AMD EPYC).", "Together these used 59 vCPU-minutes."]}}